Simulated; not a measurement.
{"formula": "CaCuVTe3", "space_group": "P2_1/m", "property": "orbital make-up of the electronic states", "method": {"name": "r²SCAN+rVV10, with Löwdin's projections of the states", "program": "our DFT code", "known_error": "In our tests on 61 crystals, our DFT code and VASP agreed within 0.05 eV on a centre and 1 point on a share nine times in ten, but another choice of orbitals often changes a share by 10 to 60% of itself, and typically moves a centre by 0.1 eV, or by 0.3 for an early metal's d and 0.7 for a metal's p."}, "notes": ["Our DFT code projects the states on free atoms' orbitals, made orthogonal by Löwdin's method, and our own script averages over energy, so counts and shares are approximate.", "A shell's centre is the mean energy of the middle 80% of its filled states, over all its element's atoms, and its marks are the means around their 10% and 90% points. Its count includes its share of the bonds, so a formally empty shell has one too.", "Energies are from the Fermi level, and states are counted down to −12 eV, or −17 for V 3d, Te 5s and Te 5p. A shell may have gaps between its marks, so its centre is a mean and needn't be a level. Weight in a distant band can pull a mark far out, and the centre too.", "Densities of states are of both spins, and are converged to about 5%, except beside narrow peaks and in dips. Those at the Fermi level are averaged over about 0.1 eV, so beside a steep edge they take in its tail.", "The rest of the states lies in shells that aren't named, such as most elements' outer s, or in no orbital, as between the atoms. Most metals' empty p shells aren't projected on, so their neighbours' counts and shares take in part of that weight.", "The empty d shell of Ca is projected on for the shares, and not for the counts.", "The d shell of Ca is wide enough to take in part of the neighbours' states, so its weight at the Fermi level can be too high.", "These states are calculated without spin–orbit coupling, which would split Te 5p.", "The remaining notes are on the crystal's structure and ground state.", "r²SCAN+rVV10 can give a metal moments that are too large, or that the real one lacks, and can choose the wrong order."], "structure": {"cell": {"a": 8.059, "b": 4.083, "c": 9.47, "beta": 104.55}, "sites": [["Ca", "2e", 0.2051, 0.25, 0.2582], ["Cu", "2e", 0.0762, 0.25, 0.5825], ["V", "2e", 0.6807, 0.25, 0.1701], ["Te", "2e", 0.0967, 0.25, 0.8603], ["Te", "2e", 0.564, 0.25, 0.86], ["Te", "2e", 0.7399, 0.25, 0.4691]], "relaxed_in": "r²SCAN+rVV10", "starting_structure": "a calculated one from the Open Quantum Materials Database"}, "values": {"filled_shells": {"Cu 3d": {"electrons_per_atom": 9.8, "centre_eV": -2.76, "lower_mark_eV": -3.9, "upper_mark_eV": -1.5}, "V 3d": {"electrons_per_atom": 3.8, "centre_eV": -1.33, "lower_mark_eV": -3.6, "upper_mark_eV": -0.3}, "Te 5s": {"electrons_per_atom": 1.8, "centre_eV": -11.3, "lower_mark_eV": -12.1, "upper_mark_eV": -8.9}, "Te 5p": {"electrons_per_atom": 4.8, "centre_eV": -2.88, "lower_mark_eV": -4.8, "upper_mark_eV": -0.9}}, "states_at_the_fermi_level_per_eV_per_atom": 0.48, "mean_states_per_eV_per_atom_in_ranges_from_the_fermi_level": {"−1.5 to 0 eV": 0.73, "−0.3 to 0 eV": 0.5, "0 to 0.3 eV": 0.38, "0 to 1.5 eV": 0.12}, "shares_at_the_fermi_level_percent": {"V 3d": 54, "Te 5p": 33, "Cu 3d": 6, "Ca 3d": 3, "Te 5s": 1, "the rest": 3}, "states_at_the_fermi_level_per_eV_per_atom_of_its_element": {"Ca 3d": 0.092, "Cu 3d": 0.18, "V 3d": 1.55, "Te 5s": 0.006, "Te 5p": 0.32}}, "ground_state": {"method": "r²SCAN+rVV10", "program": "our DFT code", "energy_above_hull_meV_per_atom": 82, "magnetic_order": "ferromagnetic"}, "notes_on_the_results": {"notes": ["Within 1.5 eV of the Fermi level the density of states, per eV and atom and averaged over about 0.1 eV, is highest (1.08) at −1.30 eV. Unaveraged, it is under 0.002, as in a gap or a very light band, from about +0.57 to +1.12 eV."]}, "run_times": {"this_property": ["Our DFT code, r²SCAN+rVV10 single point with density of states, 2 runs (12 atoms, 180 k-points, 1,008-point k-mesh for the density of states, spin-polarised): 2.4 to 2.5 min each on 16 vCPUs (AMD EPYC).", "Of these, the runs added for the analysis of the shells (methods run: r²SCAN+rVV10) used 40 vCPU-minutes.", "Of these, the runs added for the analysis of the Fermi level (methods run: r²SCAN+rVV10) used 39 vCPU-minutes.", "A calculation may also rest on runs that weren't added for it."]}}